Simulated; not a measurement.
{"formula": "Tl2SrP2O6", "space_group": "C2/m", "property": "effective masses", "method": {"name": "r²SCAN without spin–orbit coupling or phonons, as the bare bands' conductivity masses, averaged over each edge's carriers at 300 K", "program": "The DFT code and BoltzTraP2 26.3.1", "known_error": "Without spin–orbit coupling, masses in compounds of Tl, Pb, Bi, Po or At can be far off, and in our tests on two lead chalcogenides were about four times the measured ones or more."}, "notes": ["A carrier's mass is the harmonic mean over directions.", "The distance to the next band is the least at one k-point, among the states within 0.1 eV of the edge.", "Spin–orbit coupling on its heavy atoms can change the masses markedly.", "Coordinates of k are in the reciprocal axes of the conventional cell.", "The remaining notes are on the crystal's structure and ground state.", "The gap in r²SCAN is typically 20 to 30% too narrow, by our tests.", "With spin–orbit coupling a gap in r²SCAN is usually too narrow, so it needn't be nearer the real one than the gap without."], "values": {"electron_mass_mₑ": 0.7, "electron_masses_by_direction_mₑ": {"at 5° from the normal to the bc plane": 0.39, "along b": 0.97, "at 5° from c": 1.6}, "electron_density_of_states_mass_mₑ": 0.82, "effective_density_of_conduction_states_at_300_K_per_cm3": 1.9e+19, "conduction_bottom_at": "zone-boundary point k = (1, 0, 0)", "distance_to_the_next_conduction_band_eV": 0.59, "hole_mass_mₑ": 1.4, "hole_masses_by_direction_mₑ": {"at 6° from the normal to the ab plane": 0.69, "along b": 2.1, "at 6° from a": 3.9}, "hole_density_of_states_mass_mₑ": 1.6, "effective_density_of_valence_states_at_300_K_per_cm3": 5.1e+19, "valence_top_at": "zone-boundary point k = (0, 0, 0.5)", "distance_to_the_next_valence_band_eV": 0.71}, "structure": {"cell": {"a": 10.418, "b": 6.002, "c": 6.947, "beta": 122.69}, "sites": [["Tl", "4i", 0.2169, 0, 0.6901], ["Sr", "2a", 0, 0, 0], ["P", "4i", 0.4551, 0, 0.3166], ["O", "4i", 0.281, 0, 0.1913], ["O", "8j", 0.0167, 0.2883, 0.2693]], "relaxed_in": "r²SCAN", "starting_structure": "a calculated one from the Alexandria database"}, "ground_state": {"method": "r²SCAN", "program": "dft", "energy_above_hull_meV_per_atom": 43, "magnetic_order": "none"}, "run_times": {"this_property": ["r²SCAN single point with band energies (11 atoms, 60 k-points, bands at 88 k-points): 16 s on 4 vCPUs (Intel Xeon).", "r²SCAN single point with band energies, 4 runs (11 atoms, 60 k-points): from 6 s (bands at 257 k-points) to 8 s (bands at 320 k-points) on 16 vCPUs (Intel Xeon), summing to 27 s.", "BoltzTraP2, band interpolation and Boltzmann transport (11 atoms, 2 bands, 593 irreducible k-points): 5 s on 4 vCPUs (Intel Xeon).", "Together these used 8.6 vCPU-minutes."]}}